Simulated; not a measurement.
{"title": "Infrared bands before and after a step. SiHCl₃(g) → SiHCl₂* + Cl*, at the two atoms of one dimer (bare Si and bare Si) on otherwise Cl-covered Si(001)-2×1", "sort": "dissociative adsorption", "process": "epitaxy on Si from the vapour, or its doping, pretreatment or contamination", "equation": "SiHCl₃(g) → SiHCl₂* + Cl*", "surface": "Cl-covered Si(001)-2×1: rows of dimers, eight to a cell. Each dangling bond bears Cl, except at the reacting site. The site is the two atoms of one dimer (Si and Si), which are bare. What it costs to uncover a site isn't counted. In the equation, * marks a group on the surface.", "molecules": ["trichlorosilane"], "series": [{"series": "dissociative adsorption, as the cover of the other sites changes (reaction: SiHCl₃(g) → SiHCl₂* + Cl*; crystal: Si; face: (001)-2×1; at the two atoms of one dimer (bare Si and bare Si))", "what_changes": "the cover of the other sites", "here": "Cl"}, {"series": "dissociative adsorption, as the reaction changes (crystal: Si; face: (001)-2×1; cover of the other sites: Cl; at the two atoms of one dimer (bare Si and bare Si))", "what_changes": "the reaction", "here": "SiHCl₃(g) → SiHCl₂* + Cl*"}, {"series": "dissociative adsorption, as the crystal changes (reaction: SiHCl₃(g) → SiHCl₂* + Cl*; face: (001)-2×1; cover of the other sites: Cl; site: the two atoms of one dimer)", "what_changes": "the crystal", "here": "Si, at the two atoms of one dimer (bare Si and bare Si)"}], "method": {"structures": "The slab has 7 atomic layers, and was built at the bulk's r²SCAN+rVV10 lattice constants. Its lowest two layers are held, as is the underside's ending of H. The top's reconstruction and cover were chosen, and weren't tested against others. A learned potential (or in a few steps a rule) proposed the step's product, and r²SCAN+rVV10 in our DFT code relaxed it and the surface before the step. Lower forms may exist. The periodic cell is 15.37 by 15.37 Å at 90°, with about 10 Å of vacuum along z. For this record each method relaxed all but the 64 held atoms again, in that same cell, by our quasi-Newton optimiser on VASP's forces, to 0.015 eV/Å unless a doubt says otherwise.", "dft": "Plane-wave PAW DFT in VASP 6.6.1, with a cutoff of 520 eV, the single k-point (0.25, 0.25), Gaussian smearing of 0.02 eV, a dipole correction, and no spin unless a note says so. A value is r²SCAN+rVV10's unless it names another method.", "vibrations": "Each method's force constants are from central differences of its forces, at ±0.03 Å, or ±0.015 Å for an H on C, N, O, F or another H. Only the atoms whose positions are listed move: the added and the reacting groups, some other groups whose bond to H the step stretches, shortens or turns, and some of the atoms that hold them. The others are held in place, and atoms that a translation of the slab relates share their constants.", "bands": "A band gathers nearby modes with one assignment, and gives their summed intensity and their mean wavenumber, weighted by the intensities of r²SCAN+rVV10's modes. Another method's modes, and those with every moving H replaced by D, are matched by overlap, and left out where that is poor. Modes under 300 cm⁻¹ aren't given, nor the slab's own, nor most that are dark because like groups move out of phase. A band's coupling is the kinetic energy that the held neighbours would have as free masses, as a share of its own. It's stated from 4%, where the band is less sure, and the band is left out from 8%, or from 30% for a ligand's own motion. Some that are given still lie among the slab's own phonons, and would mix with them.", "assignments": "Our code makes the assignments, by each bond's share of the potential energy and the bends' kinetic energies. Shares are rough for bends, and for bonds in a ring or a bridge, so a name with a share under half is unsure too. “On” lists a group's bonded neighbours, and a dash says nothing of a bond's order. Symmetric and antisymmetric compare a bridge's bonds to like atoms, and otherwise the like bonds of the atom that is named first. A force constant is the Cartesian one between the bond's two atoms, along the bond, and not a valence one.", "intensities": "An intensity is the usual double-harmonic one, per mole of cells, for only the named directions of the field. The normal one is from the slope of the whole cell's dipole, so it includes the slab's screening, and is that for a field in the vacuum. That slope is found from the forces in fields of ±0.1 V/Å. The in-plane one sums both directions, from PBEsol's Born charges by perturbation theory, with no dipole correction. These are rough on so few k-points, and what their sum misses zero by is taken off the slab's own heavy atoms. ", "anharmonicity": "“With anharmonicity” is an estimate for stretches of H, which takes each bond as a Morse oscillator whose exponent is from DFT's forces at ±0.06 Å, with one exponent for all of a carbon's H. It's rough for hydrogen-bonded groups."}, "known_errors": ["Against 31 measured bands of groups on semiconductors, r²SCAN+rVV10's wavenumbers (with anharmonicity for stretches of H, and otherwise harmonic) are a median 0.6% off, or 12 cm⁻¹, with 12 too high. 30 are within 6%, and the worst is 7% off. Of 23 differences of 20 cm⁻¹ or more between like bands, 23 have the right sign, and their median error is 30%. That passed our marks, which were a median of 2.5%, nine in ten within 6%, four signs in five, and differences to 50%.", "Intensities weren't checked on surfaces. In 21 measured bands of 8 small gases, r²SCAN+rVV10's are a median 18% off, and lie between 0.7 and 1.6 times the measured ones, which are themselves unsure by 10 to 20%.", "On 10 structures, letting one more shell of atoms move moved the bands above 1200 cm⁻¹ by a median of under 0.1% (at most 0.9%), and moved or split the lower ones by a median 0.7% (at most 7.4%). The former's intensities of over 10 km/mol changed by a median of under 1% (at most 87%).", "On 10 structures, a cutoff of 800 eV with finer grids (or on a metal a finer k-mesh and semicore shells) moved the bands above 1200 cm⁻¹ by a median 0.4% (at most 0.9%), and moved or split the lower ones by a median 0.2% (at most 2.1%). The former's intensities of over 10 km/mol changed by a median 3% (at most 25%).", "Wavenumbers are unscaled, and are for this one structure at rest, with its periodic images moving in phase. Overtones, Fermi resonances, line widths, temperature, other conformers and sites, and coupling to groups that are held are all left out."], "after_the_step": {"moving_atoms": "Si₃HCl₃", "modes_given": "7 of 21", "bands": [{"assignment": "Si–H stretch of SiH on two Cl and Si", "at": "Si159", "modes": 1, "harmonic_per_cm": {"r²SCAN+rVV10": 2236, "rev-vdW-DF2": 2163, "PBEsol": 2159}, "with_anharmonicity_per_cm": 2157, "harmonic_with_D_per_cm": 1608, "normal_intensity_km_per_mol": {"r²SCAN+rVV10": 0.1, "rev-vdW-DF2": 0.1, "PBEsol": 0.1}, "in_plane_intensity_km_per_mol": {"PBEsol": 29}, "bond_Å": {"r²SCAN+rVV10": 1.477, "rev-vdW-DF2": 1.489, "PBEsol": 1.493}, "force_constant_eV_per_Å2": 17.3}, {"assignment": "bend of SiH on two Cl and Si", "at": "Si159", "modes": 1, "harmonic_per_cm": {"r²SCAN+rVV10": 795, "rev-vdW-DF2": 759, "PBEsol": 736}, "normal_intensity_km_per_mol": {"r²SCAN+rVV10": 2.1, "rev-vdW-DF2": 2.4, "PBEsol": 2.5}, "in_plane_intensity_km_per_mol": {"PBEsol": 110}}, {"assignment": "bend of SiH on two Cl and Si", "at": "Si159", "modes": 1, "harmonic_per_cm": {"r²SCAN+rVV10": 755, "rev-vdW-DF2": 725, "PBEsol": 708}, "normal_intensity_km_per_mol": {"r²SCAN+rVV10": 52, "rev-vdW-DF2": 47, "PBEsol": 44}, "in_plane_intensity_km_per_mol": {"PBEsol": 18}}, {"assignment": "antisymmetric Si–Cl stretch of Cl on Si", "at": "Cl161 Cl162", "modes": 1, "harmonic_per_cm": {"r²SCAN+rVV10": 586, "rev-vdW-DF2": 563, "PBEsol": 574}, "harmonic_with_D_per_cm": 601, "normal_intensity_km_per_mol": {"r²SCAN+rVV10": 0.0, "rev-vdW-DF2": 0.0, "PBEsol": 0.0}, "in_plane_intensity_km_per_mol": {"PBEsol": 180}, "bond_Å": {"r²SCAN+rVV10": 2.036, "rev-vdW-DF2": 2.053, "PBEsol": 2.043}, "force_constant_eV_per_Å2": 15.8}, {"assignment": "symmetric Si–Cl stretch of Cl on Si", "at": "Cl161 Cl162", "share_percent": 65, "mixed_with": "Si–Si stretch of SiH on two Cl and Si (19%)", "modes": 1, "harmonic_per_cm": {"r²SCAN+rVV10": 549, "rev-vdW-DF2": 527, "PBEsol": 537}, "harmonic_with_D_per_cm": 527, "normal_intensity_km_per_mol": {"r²SCAN+rVV10": 32, "rev-vdW-DF2": 29, "PBEsol": 30}, "in_plane_intensity_km_per_mol": {"PBEsol": 23}, "bond_Å": {"r²SCAN+rVV10": 2.037, "rev-vdW-DF2": 2.054, "PBEsol": 2.044}, "force_constant_eV_per_Å2": 15.7}, {"assignment": "Si–Cl stretch of Cl on Si", "at": "Cl160", "modes": 1, "harmonic_per_cm": {"r²SCAN+rVV10": 534, "rev-vdW-DF2": 513, "PBEsol": 525}, "harmonic_with_D_per_cm": 534, "normal_intensity_km_per_mol": {"r²SCAN+rVV10": 0.8, "rev-vdW-DF2": 0.6, "PBEsol": 0.3}, "in_plane_intensity_km_per_mol": {"PBEsol": 31}, "bond_Å": {"r²SCAN+rVV10": 2.063, "rev-vdW-DF2": 2.08, "PBEsol": 2.068}, "force_constant_eV_per_Å2": 14.3}, {"assignment": "Si–Si stretch of SiH on two Cl and Si", "at": "Si159", "share_percent": 43, "mixed_with": "motion of the slab's own bonds (30%); symmetric Si–Cl stretch of Cl on Si (20%)", "coupling_percent": 7, "modes": 1, "harmonic_per_cm": {"r²SCAN+rVV10": 431, "rev-vdW-DF2": 415, "PBEsol": 418}, "harmonic_with_D_per_cm": 427, "normal_intensity_km_per_mol": {"r²SCAN+rVV10": 1.7, "rev-vdW-DF2": 1.9, "PBEsol": 1.7}, "in_plane_intensity_km_per_mol": {"PBEsol": 0.9}, "bond_Å": {"r²SCAN+rVV10": 2.364, "rev-vdW-DF2": 2.377, "PBEsol": 2.37}, "force_constant_eV_per_Å2": 8.1}], "agreement": "rev-vdW-DF2's wavenumbers lie a mean 3.9% below r²SCAN+rVV10's, and it agrees on the order of 7 of 7 pairs of bands 20 to 200 cm⁻¹ apart. PBEsol's wavenumbers lie a mean 3.7% below r²SCAN+rVV10's, and it agrees on the order of 7 of 7 pairs of bands 20 to 200 cm⁻¹ apart.", "positions_Å": "Si11 8.34 7.69 13.67; Si12 10.76 7.70 13.84; Si159 10.88 8.05 16.17; Cl160 7.38 7.71 15.50; Cl161 10.21 6.41 17.18; Cl162 12.70 8.56 16.93; H163 9.95 9.17 16.43"}, "difference_spectrum": {"about": "r²SCAN+rVV10's harmonic spectrum of the moving groups alone, after the step less before, for a field along the normal, with Gaussian lines 20 cm⁻¹ wide at half height. These are its largest peaks above 950 cm⁻¹ that come from the bands given, each as the km/mol of one line of the same height. A band that only shifts makes a loss beside a gain, though one of the two can be too low or too weak to be listed. Gases aren't included. Nor are any groups that were held, whose intensities can change by as much or more, as an adsorbate screens or turns them.", "peaks": "none over 1 km/mol"}, "notes": ["No bands were calculated before the step, where the reacting site has only bare atoms."], "run_times": ["r²SCAN+rVV10 relaxation in VASP, after a rough warm-up in PBEsol (163 atoms): 1,606 s on 32 vCPUs (AMD EPYC).", "r²SCAN+rVV10 force constants and dipole derivatives by finite differences in VASP, after a rough warm-up in PBEsol, 2 runs (163 atoms): 7,811 to 10,597 s each on 32 vCPUs (Intel Xeon).", "r²SCAN+rVV10 forces in two fields along the normal in VASP, after a rough warm-up in PBEsol (163 atoms): 1,706 s on 32 vCPUs (AMD EPYC).", "rev-vdW-DF2 relaxation in VASP, after a rough warm-up in PBEsol (163 atoms): 1,853 s on 16 vCPUs (AMD EPYC).", "rev-vdW-DF2 force constants and dipole derivatives by finite differences in VASP, after a rough warm-up in PBEsol (163 atoms): 11,573 s on 16 vCPUs (AMD EPYC).", "rev-vdW-DF2 forces in two fields along the normal in VASP, after a rough warm-up in PBEsol (163 atoms): 1,447 s on 16 vCPUs (AMD EPYC).", "PBEsol relaxation in VASP, after a rough warm-up in PBEsol (163 atoms): 715 s on 16 vCPUs (AMD EPYC).", "PBEsol force constants and dipole derivatives by finite differences in VASP, after a rough warm-up in PBEsol (163 atoms): 7,917 s on 16 vCPUs (AMD EPYC).", "PBEsol Born charges by perturbation theory in VASP, after a rough warm-up in PBEsol (163 atoms): 4,800 s on 16 vCPUs (AMD EPYC).", "PBEsol forces in two fields along the normal in VASP, after a rough warm-up in PBEsol (163 atoms): 988 s on 16 vCPUs (AMD EPYC)."]}